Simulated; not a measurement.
{"title": "an adsorbed WBr₄ taking Br from the terrace, and leaving as WBr₅, on W(110) with 1 Br on the cell's terrace", "sort": "a metal adatom's uptake of a ligand, and its desorption", "process": "chemical etching, by neutral molecules or atoms in a vacuum, with no ions, light or solvent", "equation": "*WBr₄ + *Br → WBr₅(g)", "notation": "A star marks an atom or group that is bound to the metal, and (g) one molecule in the gas. The adatom is written with every ligand that touches it, whether or not that also touches the terrace.", "surface": "W(110), with one W adatom as *WBr₄, and 1 further Br on the terrace in each cell (0.9 per nm²). A learned potential relaxed 240 arrangements, and DFT 3 of the lowest that have just those ligands on the adatom, a further Br near it and a whole terrace. The lowest that kept those ligands and the terrace in DFT is used, and another form may be lower.", "series": [{"series": "A metal's adatom takes a ligand from the terrace and desorbs (the element that it takes: Br; the atoms of that element that it already has: 4; its other ligands, which are O atoms: 0; the atoms of that element on the cell's terrace: 1)", "what_changes": "the metal and its face", "here": "W on W(110)"}, {"series": "A metal's adatom takes a ligand from the terrace and desorbs (the metal and its face: W on W(110); the atoms of that element that it already has: 4; its other ligands, which are O atoms: 0; the atoms of that element on the cell's terrace: 1)", "what_changes": "the element that it takes", "here": "Br"}, {"series": "A metal's adatom takes a ligand from the terrace and desorbs (the metal and its face: W on W(110); the element that it takes: Br; its other ligands, which are O atoms: 0; the atoms of that element on the cell's terrace: 1)", "what_changes": "the atoms of that element that it already has", "here": 4}, {"series": "A metal's adatom takes a ligand from the terrace and desorbs (the metal and its face: W on W(110); the element that it takes: Br; the atoms of that element that it already has: 4; its other ligands, which are O atoms: 0)", "what_changes": "the atoms of that element on the cell's terrace", "here": 1}], "method": {"slab": "The slab was cut from the bulk crystal, with 4 atomic layers. The lowest 2 are held at the bulk's places. For this record DFT relaxed all but the 32 held atoms of the slab's 70 (W₆₅Br₅), in a periodic cell of 10.95 by 10.95 Å at 109° (1.13 nm²) that is 22.5 Å high.", "dft": "Plane-wave PAW DFT, with a cutoff of 510 eV (around which the plane waves fade out), a 3×3 mesh of k-points centred on Γ, Gaussian smearing of 0.2 eV and a dipole correction. Each gas is one molecule in a box, at the same cutoff. Structures were converged on r²SCAN+rVV10's own forces, to 0.03 eV/Å unless a doubt says otherwise, by our optimiser, in which a learned potential only chooses the next point. Each energy is then a single point with a search for lower electronic states, magnetic ones included. The values in rev-vdW-DF2 and RPBE are such single points on r²SCAN+rVV10's structures, and not those methods' own minima or saddles. RPBE has no dispersion term, so can put a state that dispersion binds, as it does a large adsorbed molecule, far too high.", "search": "Paths were searched with the potential PET-MAD (PET-MAD-S 1.6, learned from r²SCAN without spin), with D3(BJ) added. From 2 choices of reacting atoms it relaxed 282 poses with the bonds half made, tried to climb from 2 of them to saddles, and drove the bonds from 78 other starts, and found 4 paths, repeats included. The choices were of these sorts: with Br pulled along the terrace; with Br pulled off the terrace. One of the lowest paths was then tried in DFT. A path, or another reaction altogether, may exist. Beside those counts, a second search from 20 new starts, with another learned potential, offered DFT no further path.", "zero_point_terms": "They are harmonic, from the vibrations of 9 atoms at and around the reacting bonds, with all the others held.", "warnings": "The optimiser's points go through the program's interface for dynamics, which can warn of a trajectory's energy whenever the search jumps to an unrelated structure. A real change of electronic state at a given structure shows against its single point, and is then listed as a doubt."}, "known_errors": ["This sort of step hasn't been checked against measurements. In a related check of 14 measured bonds of H, O, Cl and I atoms to metals, r²SCAN+rVV10 overbound by a mean 12% (28% in the four with a halogen), where RPBE erred by 5%.", "In 25 such steps whose site and path were searched again, from other seeds and harder, the barrier moved by a mean 0.09 eV (16%). It fell by 0.1 to 0.2 eV in four, and rose by 0.1 to 0.5 eV in six. ", "Energies are electronic ones, extrapolated to no smearing, with no zero-point, thermal or entropy terms and no spin–orbit coupling. They hold for this slab and coverage, and the slab's size wasn't varied for this case.", "The adatom stands for one that a step edge, an ion or earlier etching has supplied, and the cost of making it isn't included. Real metals often etch through a thicker reacted layer, or as dimers and trimers, which weren't calculated."], "doubts": ["The leaving molecule has an open shell, for which semilocal DFT without spin–orbit coupling is less sure. That bears only on the energies to the gas.", "Some of these results are doubtful; see the notes after them."], "reacting_bonds": {"mechanism_searched": "The adatom binds one more Br, which may also stay bound to the terrace. The path ends at the adsorbed WBr₅, if that has a minimum, and the desorption is then given only as an energy.", "bonds_to_form": ["W65–Br70"], "bonds_free_to_break_or_stay": ["W58–Br70", "W63–Br70"]}, "outcome": "No path for this step was found, so the barrier is unknown. The search ended thus: “The search hadn't ended after 540 DFT calculations.” The product is the lowest that a separate search with the potential found, relaxed by DFT.", "values": [{"quantity": "barrier", "definition": "No path was found.", "eV": null}, {"quantity": "reaction energy", "definition": "The energy of the products apart less that of the surface before the step. It's negative where the step releases energy.", "eV": {"r²SCAN+rVV10": 7.89, "rev-vdW-DF2": 7.23, "RPBE": 4.82}, "agreement": "The slab's 2 methods with dispersion agree on the sign, and span 0.66 eV, or 8% of r²SCAN+rVV10's value. RPBE, without dispersion, has the same sign as r²SCAN+rVV10.", "zero_point_term_to_add_eV": {"r²SCAN+rVV10": -0.02}}, {"quantity": "reaction energy to the lowest adsorbed product found", "definition": "The energy of the lowest adsorbed product of a separate search, to which no path was calculated, less that of the surface before the step. In it the adatom is on 2 terrace atoms, and has Br at 2.56 Å (clear of the terrace), Br at 2.58 Å (on 1 terrace atom), Br at 2.68 Å (on 3 terrace atoms), Br at 2.79 Å (on 2 terrace atoms) and Br at 2.84 Å (on 3 terrace atoms).", "eV": {"r²SCAN+rVV10": 1.19, "rev-vdW-DF2": 1.14, "RPBE": 1.0}, "agreement": "The slab's 2 methods with dispersion agree on the sign, and span 0.05 eV, or 4% of r²SCAN+rVV10's value. RPBE, without dispersion, has the same sign as r²SCAN+rVV10."}, {"quantity": "desorption energy from the lowest adsorbed product found", "definition": "The energy of the products apart less that of this adsorbed product. No barrier to it was searched for.", "eV": {"r²SCAN+rVV10": 6.7, "rev-vdW-DF2": 6.09, "RPBE": 3.82}, "agreement": "The slab's 2 methods with dispersion agree on the sign, and span 0.61 eV, or 9% of r²SCAN+rVV10's value. RPBE, without dispersion, has the same sign as r²SCAN+rVV10."}], "states": {"about": "All of these are r²SCAN+rVV10's, unless a key names another method. An atom's number is its place in the cell, and a bonded neighbour is any atom within about 1.3 times the sum of the covalent radii, which at a saddle can be a mere contact. Energies count from the surface before the step, with any arriving gas far away. Atoms' moments are Hirshfeld's. Where a molecule has no bound empty level, its LUMO is a state of its box. A d band's centre is taken from 10 eV below the Fermi level to 5 eV above. The dipole is the whole cell's, and is positive where its positive end is on top.", "in_order": [{"state": "the surface before the step", "is": "a minimum", "energy_eV": 0.0, "lengths_Å": {"W65–Br70": 5.04, "W58–Br70": 2.69, "W63–Br70": 2.73}, "bonded_neighbours_Å": {"W58": "10 W at 2.69 to 3.17, Br70 2.69", "W63": "10 W at 2.69 to 3.17, Br70 2.73", "W65": "W50 2.50, W49 2.50, W54 3.30, W61 3.32, Br66 2.55, Br67 2.56, Br68 2.75, Br69 2.76", "Br70": "W62 2.68, W58 2.69, W63 2.73"}, "bader_charges_e": {"W58": 0.1, "W63": 0.08, "W65": 0.74, "Br70": -0.53}, "work_function_eV": 4.42, "d_band_centres_from_the_fermi_level_eV": {"W58": -0.36, "W63": -0.32, "W65": -0.46}, "dipole_e_Å": 0.42}, {"state": "the surface after the step", "is": "a minimum", "bonded_neighbours_Å": {"W58": "10 W at 2.68 to 3.16", "W63": "10 W at 2.68 to 3.16"}, "bader_charges_e": {"W58": -0.06, "W63": -0.06}, "work_function_eV": 4.99, "dipole_e_Å": 0.06}, {"state": "the leaving gas", "is": "a molecule of WBr₅", "lengths_Å": {"W65–Br70": 2.46}, "bonded_neighbours_Å": {"W65": "Br66 2.38, Br67 2.39, Br69 2.39, Br68 2.46, Br70 2.46", "Br70": "W65 2.46"}, "bader_charges_e": {"W65": 1.91, "Br70": -0.43}, "moments_muB": {"molecule": 1.0, "W65": 0.78}, "homo_lumo_gap_eV": {"r²SCAN+rVV10": 0.51}}]}, "structures": {"about": "Positions in Å of the reacting groups and the atoms that hold them, with the vacuum along +z. The minima and saddles are r²SCAN+rVV10's. The slab is periodic in its plane, so two bonded atoms may be printed a cell apart.", "the surface before the step": "W49 3.64 5.13 12.67; W50 2.74 7.78 12.67; W51 1.82 10.35 12.69; W52 4.59 2.57 12.69; W54 5.50 7.74 12.74; W58 8.20 7.74 12.65; W61 0.89 5.17 12.75; W62 0.00 7.73 12.62; W63 -0.93 10.34 12.65; W65 3.21 6.47 14.74; Br66 5.48 7.40 15.44; Br67 0.95 5.48 15.44; Br68 4.12 3.90 15.08; Br69 2.37 9.07 15.08; Br70 -1.34 8.65 14.76", "the surface after the step": "W49 -7.30 5.16 12.64; W50 2.74 7.74 12.64; W51 1.83 10.32 12.64; W52 0.91 12.91 12.64; W54 -5.48 7.74 12.64; W58 -2.74 7.74 12.64; W61 0.91 5.16 12.64; W62 0.00 7.74 12.64; W63 -0.91 10.33 12.64"}, "notes_on_the_results": {"doubts": ["The program warned of the electronic state or energy of the lowest adsorbed product (density in vacuum)."]}, "run_times": ["search for an adatom's site with the learned potential PET-MAD and D3(BJ), 2 runs (70 atoms): 572 to 606 s each on 16 vCPUs (AMD EPYC).", "r²SCAN+rVV10 relaxation, with the learned potential PET-MAD choosing the steps, 10 runs (64 to 70 atoms): 112 to 963 s each on 16 vCPUs (AMD EPYC, Intel Xeon).", "r²SCAN+rVV10 single point, with a search for lower electronic states, 10 runs (64 to 70 atoms): 497 to 1,402 s each on 16 vCPUs (AMD EPYC, Intel Xeon).", "r²SCAN+rVV10 relaxations of a molecule in the DFT code, from several shapes and spins (6 atoms): 337 s on 8 vCPUs (AMD EPYC).", "search for the step's paths with the learned potential PET-MAD and D3(BJ), 2 runs (70 atoms): 2,417 to 9,626 s each on 16 vCPUs (AMD EPYC).", "starts for a second search with the learned potential PET-MAD and D3(BJ), 2 runs (70 atoms): 181 to 211 s each on 8 vCPUs (AMD EPYC).", "searches for saddles and their ends with a learned potential, and not DFT, 2 runs (70 atoms): 96 to 154 s each on one shared H100.", "r²SCAN+rVV10 search for saddles and their ends in the DFT code, with the learned potential PET-MAD choosing the steps, 2 runs (70 atoms): 23,104 to 32,175 s each on 16 vCPUs (AMD EPYC, Intel Xeon).", "search for the lowest product with the learned potential PET-MAD and D3(BJ) (70 atoms): 108 s on 16 vCPUs (AMD EPYC).", "r²SCAN+rVV10 relaxation of a molecule in the DFT code, with the learned potential PET-MAD choosing the steps, 2 runs (6 atoms): 88 to 153 s each on 16 vCPUs (AMD EPYC, Intel Xeon).", "r²SCAN+rVV10 single point of a molecule in the DFT code, with a search for lower electronic states, 2 runs (6 atoms): 37 to 130 s each on 16 vCPUs (AMD EPYC 9755, Intel Xeon).", "rev-vdW-DF2 single point of a molecule in the DFT code, with a search for lower electronic states (6 atoms): 41 s on 16 vCPUs (Intel Xeon).", "RPBE single point of a molecule in the DFT code, with a search for lower electronic states (6 atoms): 18 s on 16 vCPUs (Intel Xeon).", "rev-vdW-DF2 single point, with a search for lower electronic states, 3 runs (64 to 70 atoms): 295 to 656 s each on 16 vCPUs (AMD EPYC, Intel Xeon).", "RPBE single point, with a search for lower electronic states, 3 runs (64 to 70 atoms): 255 to 577 s each on 16 vCPUs (AMD EPYC, Intel Xeon).", "r²SCAN+rVV10 force constants by finite differences in the DFT code, 3 runs (6 to 70 atoms): 396 to 1,566 s each on 16 vCPUs (Intel Xeon)."]}